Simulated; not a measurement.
{"formula": "CuS", "space_group": "Cmcm", "property": "electric field gradients and quadrupole couplings", "method": {"name": "r²SCAN", "program": "dft", "known_error": "In our tests on 74 crystals, 83 quadrupole couplings of various elements lay typically 10% from the measured ones, and within 25% four times in five, though small ones can be far off."}, "notes": ["The gradients are for atoms at rest. Vzz is the tensor's principal value of largest size. A coupling is the size of eQVzz/h, for the isotope's tabulated quadrupole moment Q (Stone, IAEA, INDC(NDS)-0833, 2021). A site's number counts its element's sites in the structure's order.", "The remaining notes are on the crystal's structure and ground state.", "A real form can lie above another if it is made at high pressure or temperature. DFT can also misrank two forms, as r²SCAN puts rutile above anatase, and hcp Co above bcc."], "caution": "Some of these results are doubtful; see the notes after them.", "values": {"sites": {"Cu1": {"Vzz_1e21_V_per_m2": 5.63, "asymmetry": 0.05, "Vzz_axis": "along c", "isotope": "63Cu", "quadrupole_coupling_size_MHz": 30.0, "highest_NQR_line_MHz": 15.0}, "Cu2": {"Vzz_1e21_V_per_m2": 0.46, "asymmetry": 0.15, "Vzz_axis": "at 80° to its shortest bond (to S)", "isotope": "63Cu", "quadrupole_coupling_size_MHz": 2.43, "highest_NQR_line_MHz": 1.22}, "S1": {"Vzz_1e21_V_per_m2": 0.79, "asymmetry": 0.42, "isotope": "33S", "quadrupole_coupling_size_MHz": 1.32, "highest_NQR_line_MHz": 0.682}, "S2": {"Vzz_1e21_V_per_m2": 20.0, "asymmetry": 0.02, "isotope": "33S", "quadrupole_coupling_size_MHz": 33.6, "highest_NQR_line_MHz": 16.8}}}, "structure": {"cell": {"a": 3.76, "b": 6.549, "c": 16.327}, "sites": [["Cu", "4c", 0, 0.1372, 0.25], ["Cu", "8f", 0, 0.1627, 0.6072], ["S", "4c", 0, 0.8055, 0.25], ["S", "8f", 0, 0.4967, 0.5644]], "relaxed_in": "r²SCAN", "starting_structure": "a measured one from the Crystallography Open Database"}, "measured": ["The measured highest quadrupole resonance of its Cu atoms is 14.88 MHz, for ⁶³Cu, at the site with the higher frequency, at 4.2 K, by nuclear quadrupole resonance, on a powder (Gainov et al., arXiv:0809.0560, 2008)."], "ground_state": {"method": "r²SCAN", "program": "dft", "energy_above_hull_meV_per_atom": 8, "magnetic_order": "none"}, "notes_on_the_results": {"notes": ["At Cu2, a coarser mesh of k-points changes the gradient by 7%.", "By Löwdin's projections, Cu1's d orbitals hold 9.71 electrons, and dxy + dx²−y² − (dxz + dyz)/2 − dz² is −0.14, with z along the axis of Vzz; Cu2's d orbitals hold 9.73 electrons, and dxy + dx²−y² − (dxz + dyz)/2 − dz² is −0.01, with z along the axis of Vzz. These counts move charge from anions to cations, so they compare only between sites with like neighbours, and to about 0.03 electron. A positive imbalance makes Vzz more positive, but uneven p orbitals, which aren't counted, often outweigh it.", "At S1 and S2, a coarser mesh of k-points may change the gradient by up to a quarter, or by 0.04 × 10²¹ V/m² where it is small.", "The remaining notes are on the crystal's structure and ground state.", "The crystal lies 8 meV per atom above another structure of this formula, one from our own calculations in space group R-3m."]}, "run_times": {"this_property": ["r²SCAN single point with electric field gradients, 2 runs (12 atoms): 8 s (507 k-points) and 12 s (960 k-points) on 16 vCPUs (AMD EPYC).", "r²SCAN single point (12 atoms, 507 k-points): 17 s on 16 vCPUs (AMD EPYC).", "Together these used 9.9 vCPU-minutes."]}}